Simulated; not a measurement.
{"material": "amorphous Hf₀.₇Si₀.₃O₁.₄₅N₀.₃₆ on 4H-SiC", "family": "amorphous insulators on GaN and silicon carbide", "design": {"channel": "4H-SiC", "host": "Hf", "guest": "Si", "share": 0.3, "nitrogen": 0.2}, "what": "one periodic stack of amorphous Hf₀.₇Si₀.₃O₁.₄₅N₀.₃₆ and 4H-SiC(0001), with two interfaces", "formula": "Hf26C120H24N16O62Si131", "method": "Quenched from the melt with the learned potential PET-MAD, and partly relaxed in r²SCAN with the channel's inner planes held. The barriers use this stack's line-up, HSE06 edges for the channel, and dielectric-dependent PBE0 edges for the vibrating glass. The channel is two mirrored halves, whose backs are capped with hydrogen and face each other across a gap.", "check_against_measurements": {"summary": "Barriers for holes were compared with 18 photoemission values from three groups, mostly of simple oxides on GaN. A change of insulator within one group's values was 0.63 eV off, against 1.03 eV for predicting no change, but among the metal oxides alone it was hardly better than predicting no change. Barriers for electrons failed the same check (1.6 eV off, no better than no change), and oxynitrides, the interface's own dipole and the other properties are unchecked.", "properties": {"barrier for holes": {"bar": "missed, with an error in a change of 0.63 eV, where 0.5 was allowed and predicting no change gives 1.03", "least_change_taken_as_resolved": "0.65 eV"}}, "failed": {"barrier for electrons": "an error in a change of 1.63 eV, against a bar of 0.50 and 1.60 for predicting no change"}}, "known_limit": "Against 12 measured cases on GaN and SiC, ten of this method's conduction edges were within about 0.8 eV, as often high as low. MgO's was about 3 eV too low, and that of an oxide of Al and Ti 1.5 eV too high. So a change in the barrier for electrons between insulators was no better than predicting none.", "caveats": ["By our own rule, a cell is partly crystallised if its cations' strongest Bragg peak is over half a perfect crystal's. Glassy ones have 0.15 to 0.4 of it, and some lie between.", "The hybrid's gaps of these glasses can miss those of real films by about 2 eV either way. Silica's is 9.9 eV against a measured 8.9 (Afanas'ev and Stesmans, 2000), and MgO's barriers on GaN are 2.3 eV for holes and 0.1 for electrons, against a measured 1.2 and 2.8 (Supardan and colleagues, 2019)."], "against_photoemission": "This very pair wasn't compared. In the check's HfO₂ on 4H-SiC, the insulator's conduction edge over the channel's valence edge is 0.23 eV above one group's measured value, and the barrier for holes is 0.57 eV above one group's measured value. Nitrogen moves the valence edge, and this design may miss by another amount.", "quench_ps": 13.8, "partly_crystallised": false, "strongest_bragg_peak_of_the_cations": 0.391, "barriers_ev": {"electrons": 1.106, "holes": 1.024}, "r2scan_gap_at_one_k_point_ev": 3.098, "largest_force_left_ev_angstrom": 0.174, "structure_from_learned_potential": {"lattice_angstrom": [[9.228, 5.328, 0.0], [-9.228, 5.328, 0.0], [0.0, 0.0, 45.741]], "sites_fractional": [["Si", 0.9991, 0.5031, 0.5967], ["Si", 0.1642, 0.8336, 0.602], ["Si", 0.9961, 0.0013, 0.5984], ["Si", 0.1651, 0.3376, 0.6], ["Si", 0.3322, 0.6715, 0.5993], ["Si", 0.329, 0.167, 0.6006], ["Si", 0.4978, 0.5054, 0.5972], ["Si", 0.6687, 0.8429, 0.5997], ["Si", 0.5046, 0.0054, 0.5994], ["Si", 0.6651, 0.3423, 0.5992], ["Si", 0.8337, 0.6696, 0.5974], ["Si", 0.8354, 0.1727, 0.5972], ["C", 0.1669, 0.6718, 0.5852], ["C", 0.3329, 0.0015, 0.5874], ["C", 0.1654, 0.1694, 0.5865], ["C", 0.3307, 0.5035, 0.5857], ["C", 0.5008, 0.8375, 0.5856], ["C", 0.4947, 0.3344, 0.5854], ["C", 0.6676, 0.6739, 0.5854], ["C", 0.8332, 0.004, 0.5843], ["C", 0.6671, 0.1743, 0.5854], ["C", 0.8314, 0.5028, 0.5841], ["C", 0.0009, 0.8359, 0.5858], ["C", 0.0015, 0.3368, 0.5847], ["Si", 0.1671, 0.6685, 0.5441], ["Si", 0.333, 0.9999, 0.5449], ["Si", 0.1668, 0.1674, 0.5445], ["Si", 0.3324, 0.5004, 0.5441], ["Si", 0.5002, 0.8341, 0.5442], ["Si", 0.4986, 0.3326, 0.5441], ["Si", 0.667, 0.6686, 0.5439], ["Si", 0.833, 0.0001, 0.5436], ["Si", 0.6664, 0.1681, 0.544], ["Si", 0.8326, 0.5001, 0.5434], ["Si", 0.0005, 0.8334, 0.5442], ["Si", 0.0006, 0.3336, 0.5437], ["C", 0.1667, 0.5, 0.5304], ["C", 0.3333, 0.8333, 0.5304], ["C", 0.1667, 1.0, 0.5304], ["C", 0.3333, 0.3333, 0.5304], ["C", 0.5, 0.6667, 0.5304], ["C", 0.5, 0.1667, 0.5304], ["C", 0.6667, 0.5, 0.5304], ["C", 0.8333, 0.8333, 0.5304], ["C", 0.6667, 1.0, 0.5304], ["C", 0.8333, 0.3333, 0.5304], ["C", 0.0, 0.6667, 0.5304], ["C", 0.0, 0.1667, 0.5304], ["Si", 0.1667, 0.5, 0.489], ["Si", 0.3333, 0.8333, 0.489], ["Si", 0.1667, 1.0, 0.489], ["Si", 0.3333, 0.3333, 0.489], ["Si", 0.5, 0.6667, 0.489], ["Si", 0.5, 0.1667, 0.489], ["Si", 0.6667, 0.5, 0.489], ["Si", 0.8333, 0.8333, 0.489], ["Si", 0.6667, 1.0, 0.489], ["Si", 0.8333, 0.3333, 0.489], ["Si", 0.0, 0.6667, 0.489], ["Si", 0.0, 0.1667, 0.489], ["C", 0.1667, 0.6667, 0.4752], ["C", 0.3333, 0.0, 0.4752], ["C", 0.1667, 0.1667, 0.4752], ["C", 0.3333, 0.5, 0.4752], ["C", 0.5, 0.8333, 0.4752], ["C", 0.5, 0.3333, 0.4752], ["C", 0.6667, 0.6667, 0.4752], ["C", 0.8333, 0.0, 0.4752], ["C", 0.6667, 0.1667, 0.4752], ["C", 0.8333, 0.5, 0.4752], ["C", 0.0, 0.8333, 0.4752], ["C", 0.0, 0.3333, 0.4752], ["Si", 0.1667, 0.6667, 0.434], ["Si", 0.3333, 0.0, 0.434], ["Si", 0.1667, 0.1667, 0.434], ["Si", 0.3333, 0.5, 0.434], ["Si", 0.5, 0.8333, 0.434], ["Si", 0.5, 0.3333, 0.434], ["Si", 0.6667, 0.6667, 0.434], ["Si", 0.8333, 0.0, 0.434], ["Si", 0.6667, 0.1667, 0.434], ["Si", 0.8333, 0.5, 0.434], ["Si", 0.0, 0.8333, 0.434], ["Si", 0.0, 0.3333, 0.434], ["C", 1.0, 0.5, 0.4203], ["C", 0.1667, 0.8333, 0.4203], ["C", 0.0, 0.0, 0.4203], ["C", 0.1667, 0.3333, 0.4203], ["C", 0.3333, 0.6667, 0.4203], ["C", 0.3333, 0.1667, 0.4203], ["C", 0.5, 0.5, 0.4203], ["C", 0.6667, 0.8333, 0.4203], ["C", 0.5, 1.0, 0.4203], ["C", 0.6667, 0.3333, 0.4203], ["C", 0.8333, 0.6667, 0.4203], ["C", 0.8333, 0.1667, 0.4203], ["Si", 1.0, 0.5, 0.3789], ["Si", 0.1667, 0.8333, 0.3789], ["Si", 0.0, 0.0, 0.3789], ["Si", 0.1667, 0.3333, 0.3789], ["Si", 0.3333, 0.6667, 0.3789], ["Si", 0.3333, 0.1667, 0.3789], ["Si", 0.5, 0.5, 0.3789], ["Si", 0.6667, 0.8333, 0.3789], ["Si", 0.5, 1.0, 0.3789], ["Si", 0.6667, 0.3333, 0.3789], ["Si", 0.8333, 0.6667, 0.3789], ["Si", 0.8333, 0.1667, 0.3789], ["C", 0.1667, 0.6667, 0.3651], ["C", 0.3333, 0.0, 0.3651], ["C", 0.1667, 0.1667, 0.3651], ["C", 0.3333, 0.5, 0.3651], ["C", 0.5, 0.8333, 0.3651], ["C", 0.5, 0.3333, 0.3651], ["C", 0.6667, 0.6667, 0.3651], ["C", 0.8333, 0.0, 0.3651], ["C", 0.6667, 0.1667, 0.3651], ["C", 0.8333, 0.5, 0.3651], ["C", 0.0, 0.8333, 0.3651], ["C", 0.0, 0.3333, 0.3651], ["H", 0.1667, 0.6667, 0.3418], ["H", 0.3333, 0.0, 0.3418], ["H", 0.1667, 0.1667, 0.3418], ["H", 0.3333, 0.5, 0.3418], ["H", 0.5, 0.8333, 0.3418], ["H", 0.5, 0.3333, 0.3418], ["H", 0.6667, 0.6667, 0.3418], ["H", 0.8333, 0.0, 0.3418], ["H", 0.6667, 0.1667, 0.3418], ["H", 0.8333, 0.5, 0.3418], ["H", 0.0, 0.8333, 0.3418], ["H", 0.0, 0.3333, 0.3418], ["Si", 0.9983, 0.5003, 0.9991], ["Si", 0.1637, 0.8318, 0.0011], ["Si", 0.0021, 0.0011, 0.0023], ["Si", 0.1688, 0.3359, 0.9987], ["Si", 0.327, 0.6648, 0.0007], ["Si", 0.3318, 0.1669, 0.0012], ["Si", 0.4953, 0.4985, 0.0016], ["Si", 0.6621, 0.835, 0.0018], ["Si", 0.4956, 0.0013, 0.9995], ["Si", 0.6624, 0.3311, 0.9987], ["Si", 0.8261, 0.6756, 0.9972], ["Si", 0.8363, 0.168, 0.9982], ["C", 0.1618, 0.6642, 0.0144], ["C", 0.3309, 1.0, 0.0143], ["C", 0.1681, 0.1708, 0.014], ["C", 0.3301, 0.5006, 0.0145], ["C", 0.4944, 0.8347, 0.0132], ["C", 0.5, 0.3329, 0.0141], ["C", 0.6625, 0.6675, 0.0142], ["C", 0.8328, 0.0022, 0.0138], ["C", 0.6676, 0.167, 0.0123], ["C", 0.8292, 0.5031, 0.0101], ["C", 0.996, 0.8311, 0.0139], ["C", 1.0, 0.3342, 0.0125], ["Si", 0.1656, 0.6656, 0.0553], ["Si", 0.3331, 0.9999, 0.0553], ["Si", 0.1674, 0.168, 0.0553], ["Si", 0.3323, 0.4999, 0.0553], ["Si", 0.4987, 0.8337, 0.055], ["Si", 0.5004, 0.3331, 0.0553], ["Si", 0.6665, 0.6669, 0.0552], ["Si", 0.8333, 0.001, 0.0552], ["Si", 0.6671, 0.1668, 0.0545], ["Si", 0.8324, 0.501, 0.0539], ["Si", 0.9987, 0.8321, 0.0551], ["Si", 0.0003, 0.3335, 0.0545], ["C", 0.1667, 0.5, 0.0687], ["C", 0.3333, 0.8333, 0.0687], ["C", 0.1667, 1.0, 0.0687], ["C", 0.3333, 0.3333, 0.0687], ["C", 0.5, 0.6667, 0.0687], ["C", 0.5, 0.1667, 0.0687], ["C", 0.6667, 0.5, 0.0687], ["C", 0.8333, 0.8333, 0.0687], ["C", 0.6667, 1.0, 0.0687], ["C", 0.8333, 0.3333, 0.0687], ["C", 0.0, 0.6667, 0.0687], ["C", 0.0, 0.1667, 0.0687], ["Si", 0.1667, 0.5, 0.1101], ["Si", 0.3333, 0.8333, 0.1101], ["Si", 0.1667, 1.0, 0.1101], ["Si", 0.3333, 0.3333, 0.1101], ["Si", 0.5, 0.6667, 0.1101], ["Si", 0.5, 0.1667, 0.1101], ["Si", 0.6667, 0.5, 0.1101], ["Si", 0.8333, 0.8333, 0.1101], ["Si", 0.6667, 1.0, 0.1101], ["Si", 0.8333, 0.3333, 0.1101], ["Si", 0.0, 0.6667, 0.1101], ["Si", 0.0, 0.1667, 0.1101], ["C", 0.1667, 0.6667, 0.1239], ["C", 0.3333, 0.0, 0.1239], ["C", 0.1667, 0.1667, 0.1239], ["C", 0.3333, 0.5, 0.1239], ["C", 0.5, 0.8333, 0.1239], ["C", 0.5, 0.3333, 0.1239], ["C", 0.6667, 0.6667, 0.1239], ["C", 0.8333, 0.0, 0.1239], ["C", 0.6667, 0.1667, 0.1239], ["C", 0.8333, 0.5, 0.1239], ["C", 0.0, 0.8333, 0.1239], ["C", 0.0, 0.3333, 0.1239], ["Si", 0.1667, 0.6667, 0.1652], ["Si", 0.3333, 0.0, 0.1652], ["Si", 0.1667, 0.1667, 0.1652], ["Si", 0.3333, 0.5, 0.1652], ["Si", 0.5, 0.8333, 0.1652], ["Si", 0.5, 0.3333, 0.1652], ["Si", 0.6667, 0.6667, 0.1652], ["Si", 0.8333, 0.0, 0.1652], ["Si", 0.6667, 0.1667, 0.1652], ["Si", 0.8333, 0.5, 0.1652], ["Si", 0.0, 0.8333, 0.1652], ["Si", 0.0, 0.3333, 0.1652], ["C", 1.0, 0.5, 0.1788], ["C", 0.1667, 0.8333, 0.1788], ["C", 0.0, 0.0, 0.1788], ["C", 0.1667, 0.3333, 0.1788], ["C", 0.3333, 0.6667, 0.1788], ["C", 0.3333, 0.1667, 0.1788], ["C", 0.5, 0.5, 0.1788], ["C", 0.6667, 0.8333, 0.1788], ["C", 0.5, 1.0, 0.1788], ["C", 0.6667, 0.3333, 0.1788], ["C", 0.8333, 0.6667, 0.1788], ["C", 0.8333, 0.1667, 0.1788], ["Si", 1.0, 0.5, 0.2202], ["Si", 0.1667, 0.8333, 0.2202], ["Si", 0.0, 0.0, 0.2202], ["Si", 0.1667, 0.3333, 0.2202], ["Si", 0.3333, 0.6667, 0.2202], ["Si", 0.3333, 0.1667, 0.2202], ["Si", 0.5, 0.5, 0.2202], ["Si", 0.6667, 0.8333, 0.2202], ["Si", 0.5, 1.0, 0.2202], ["Si", 0.6667, 0.3333, 0.2202], ["Si", 0.8333, 0.6667, 0.2202], ["Si", 0.8333, 0.1667, 0.2202], ["C", 0.1667, 0.6667, 0.234], ["C", 0.3333, 0.0, 0.234], ["C", 0.1667, 0.1667, 0.234], ["C", 0.3333, 0.5, 0.234], ["C", 0.5, 0.8333, 0.234], ["C", 0.5, 0.3333, 0.234], ["C", 0.6667, 0.6667, 0.234], ["C", 0.8333, 0.0, 0.234], ["C", 0.6667, 0.1667, 0.234], ["C", 0.8333, 0.5, 0.234], ["C", 0.0, 0.8333, 0.234], ["C", 0.0, 0.3333, 0.234], ["H", 0.1667, 0.6667, 0.2574], ["H", 0.3333, 0.0, 0.2574], ["H", 0.1667, 0.1667, 0.2574], ["H", 0.3333, 0.5, 0.2574], ["H", 0.5, 0.8333, 0.2574], ["H", 0.5, 0.3333, 0.2574], ["H", 0.6667, 0.6667, 0.2574], ["H", 0.8333, 0.0, 0.2574], ["H", 0.6667, 0.1667, 0.2574], ["H", 0.8333, 0.5, 0.2574], ["H", 0.0, 0.8333, 0.2574], ["H", 0.0, 0.3333, 0.2574], ["Hf", 0.1767, 0.526, 0.7185], ["Si", 0.105, 0.8187, 0.7153], ["O", 0.6481, 0.0655, 0.81], ["O", 0.1141, 0.1729, 0.6819], ["Hf", 0.3508, 0.5107, 0.9387], ["O", 0.8369, 0.5033, 0.6928], ["Si", 0.1348, 0.3333, 0.6707], ["Hf", 0.1316, 0.2507, 0.8737], ["Hf", 0.2641, 0.0161, 0.77], ["O", 0.5229, 0.5361, 0.788], ["O", 0.0157, 0.0051, 0.9674], ["O", 0.8801, 0.0847, 0.7869], ["O", 0.164, 0.3414, 0.6357], ["O", 0.1823, 0.998, 0.7095], ["O", 0.939, 0.0922, 0.8626], ["N", 0.1249, 0.8182, 0.9068], ["Si", 0.6572, 0.5238, 0.647], ["O", 0.7428, 0.8694, 0.8254], ["O", 0.103, 0.7972, 0.7499], ["O", 0.4892, 0.0206, 0.9631], ["O", 0.8555, 0.1792, 0.9615], ["O", 0.6792, 0.8759, 0.6358], ["O", 0.3199, 0.1508, 0.6379], ["N", 0.1695, 0.7121, 0.6964], ["O", 0.3885, 0.0067, 0.686], ["O", 0.2489, 0.872, 0.8032], ["Hf", 0.5406, 0.6707, 0.8207], ["O", 0.2481, 0.1616, 0.8568], ["Si", 0.1572, 0.5294, 0.8284], ["O", 0.4808, 0.8264, 0.6967], ["O", 0.0919, 0.8752, 0.8507], ["O", 0.6553, 0.5768, 0.6799], ["O", 0.1437, 0.1138, 0.9067], ["Hf", 0.9765, 0.6787, 0.8802], ["Hf", 0.6126, 0.1727, 0.7788], ["O", 0.3105, 0.6528, 0.9646], ["Hf", 0.4022, 0.2841, 0.8273], ["O", 0.5191, 0.4898, 0.8428], ["Si", 0.698, 0.0275, 0.65], ["O", 0.9685, 0.5297, 0.909], ["O", 0.147, 0.3478, 0.7432], ["Hf", 0.2533, 0.0077, 0.884], ["N", 0.0148, 0.381, 0.6837], ["Hf", 0.1063, 0.9779, 0.6647], ["N", 0.0502, 0.4388, 0.7996], ["N", 0.4379, 0.9872, 0.7548], ["O", 0.1806, 0.3417, 0.9623], ["Hf", 0.5824, 0.4462, 0.7591], ["O", 0.6586, 0.8391, 0.9664], ["O", 0.9768, 0.4675, 0.7368], ["Hf", 0.8325, 0.3152, 0.7076], ["Hf", 0.0075, 0.6232, 0.6645], ["Hf", 0.3489, 0.7283, 0.8698], ["N", 0.8197, 0.9128, 0.9177], ["Hf", 0.5637, 0.5542, 0.8854], ["O", 0.5155, 0.519, 0.6328], ["Hf", 0.991, 0.0973, 0.9336], ["O", 0.5902, 0.8335, 0.7834], ["O", 0.9956, 0.5039, 0.6316], ["N", 0.438, 0.1987, 0.7906], ["N", 0.118, 0.6506, 0.8476], ["O", 0.2866, 0.6436, 0.9106], ["Hf", 0.8789, 0.3321, 0.9287], ["O", 0.819, 0.6509, 0.634], ["Hf", 0.1485, 0.6814, 0.9359], ["Hf", 0.2227, 0.2246, 0.7241], ["O", 0.8309, 0.1633, 0.6328], ["Hf", 0.5067, 0.1795, 0.6594], ["O", 0.1741, 0.444, 0.8566], ["O", 0.6416, 0.3028, 0.9613], ["O", 0.3327, 0.6812, 0.6347], ["O", 0.3748, 0.9202, 0.8722], ["N", 0.1518, 0.1177, 0.762], ["Si", 0.7912, 0.6271, 0.7022], ["O", 0.4554, 0.158, 0.9146], ["N", 0.1524, 0.8293, 0.6406], ["O", 0.4797, 0.4877, 0.9666], ["O", 0.2294, 0.2994, 0.8137], ["O", 0.1665, 0.8212, 0.9661], ["N", 0.3429, 0.6642, 0.8201], ["O", 0.9703, 0.6898, 0.8045], ["O", 0.2904, 0.6542, 0.7518], ["Si", 0.4829, 0.1607, 0.9503], ["O", 0.4306, 0.321, 0.7305], ["Si", 0.1099, 0.7772, 0.8253], ["O", 0.5813, 0.6528, 0.9247], ["Hf", 0.5456, 0.0198, 0.7147], ["O", 0.3493, 0.1681, 0.9652], ["N", 0.9548, 0.7775, 0.6916], ["Hf", 0.0826, 0.2506, 0.7836], ["O", 0.2744, 0.441, 0.6918], ["O", 0.7347, 0.6117, 0.7349], ["N", 0.5321, 0.0175, 0.6379], ["O", 0.8013, 0.7101, 0.8746], ["O", 0.6518, 0.4332, 0.8965], ["Hf", 0.3832, 0.7975, 0.7808], ["Hf", 0.9471, 0.5289, 0.7773], ["O", 0.8072, 0.7023, 0.9615], ["Si", 0.7255, 0.777, 0.9422], ["N", 0.7329, 0.3947, 0.7747], ["Hf", 0.3486, 0.8171, 0.6662], ["O", 0.6163, 0.237, 0.6968], ["O", 0.9986, 0.4986, 0.9624], ["O", 0.7236, 0.1616, 0.7403], ["O", 0.5115, 0.2207, 0.859], ["N", 0.6519, 0.3649, 0.6369], ["N", 0.5529, 0.742, 0.8673], ["O", 0.3549, 0.423, 0.8997], ["Hf", 0.7833, 0.8898, 0.8725], ["O", 0.727, 0.075, 0.684], ["Si", 0.5914, 0.2639, 0.8901], ["Si", 0.7282, 0.9747, 0.8012], ["O", 0.99, 0.9932, 0.6339], ["O", 0.0149, 0.2808, 0.9107], ["O", 0.7182, 0.232, 0.9006]]}, "structure_after_r2scan": {"lattice_angstrom": [[9.228, 5.328, 0.0], [-9.228, 5.328, 0.0], [0.0, 0.0, 45.741]], "sites_fractional": [["Si", 0.9993, 0.4988, 0.5973], ["Si", 0.164, 0.8293, 0.6024], ["Si", 0.9954, 0.998, 0.5982], ["Si", 0.165, 0.3336, 0.6005], ["Si", 0.3321, 0.6671, 0.5992], ["Si", 0.3309, 0.1626, 0.6018], ["Si", 0.4982, 0.5013, 0.5978], ["Si", 0.6673, 0.8339, 0.5973], ["Si", 0.5049, 0.0001, 0.5994], ["Si", 0.6655, 0.3389, 0.6], ["Si", 0.834, 0.6659, 0.5976], ["Si", 0.8341, 0.1666, 0.5979], ["C", 0.1663, 0.6674, 0.5854], ["C", 0.3334, 0.9976, 0.5877], ["C", 0.1667, 0.1663, 0.587], ["C", 0.3311, 0.4995, 0.586], ["C", 0.4997, 0.8327, 0.5849], ["C", 0.4951, 0.3308, 0.586], ["C", 0.6673, 0.6671, 0.5847], ["C", 0.8329, 0.0002, 0.5838], ["C", 0.6674, 0.1708, 0.5859], ["C", 0.8324, 0.4996, 0.5845], ["C", 0.0006, 0.8328, 0.5859], ["C", 0.0004, 0.332, 0.5852], ["Si", 0.1669, 0.6677, 0.5443], ["Si", 0.3331, 0.9991, 0.5451], ["Si", 0.1674, 0.1671, 0.5448], ["Si", 0.3325, 0.4996, 0.5444], ["Si", 0.4995, 0.8333, 0.5439], ["Si", 0.4984, 0.3319, 0.5445], ["Si", 0.667, 0.6671, 0.5437], ["Si", 0.8334, 0.0, 0.5434], ["Si", 0.6666, 0.1679, 0.5443], ["Si", 0.8327, 0.4994, 0.5437], ["Si", 0.0005, 0.8328, 0.5443], ["Si", 0.0002, 0.3327, 0.544], ["C", 0.1667, 0.5, 0.5304], ["C", 0.3333, 0.8333, 0.5304], ["C", 0.1667, 1.0, 0.5304], ["C", 0.3333, 0.3333, 0.5304], ["C", 0.5, 0.6667, 0.5304], ["C", 0.5, 0.1667, 0.5304], ["C", 0.6667, 0.5, 0.5304], ["C", 0.8333, 0.8333, 0.5304], ["C", 0.6667, 1.0, 0.5304], ["C", 0.8333, 0.3333, 0.5304], ["C", 0.0, 0.6667, 0.5304], ["C", 0.0, 0.1667, 0.5304], ["Si", 0.1667, 0.5, 0.489], ["Si", 0.3333, 0.8333, 0.489], ["Si", 0.1667, 1.0, 0.489], ["Si", 0.3333, 0.3333, 0.489], ["Si", 0.5, 0.6667, 0.489], ["Si", 0.5, 0.1667, 0.489], ["Si", 0.6667, 0.5, 0.489], ["Si", 0.8333, 0.8333, 0.489], ["Si", 0.6667, 1.0, 0.489], ["Si", 0.8333, 0.3333, 0.489], ["Si", 0.0, 0.6667, 0.489], ["Si", 0.0, 0.1667, 0.489], ["C", 0.1667, 0.6667, 0.4752], ["C", 0.3333, 0.0, 0.4752], ["C", 0.1667, 0.1667, 0.4752], ["C", 0.3333, 0.5, 0.4752], ["C", 0.5, 0.8333, 0.4752], ["C", 0.5, 0.3333, 0.4752], ["C", 0.6667, 0.6667, 0.4752], ["C", 0.8333, 0.0, 0.4752], ["C", 0.6667, 0.1667, 0.4752], ["C", 0.8333, 0.5, 0.4752], ["C", 0.0, 0.8333, 0.4752], ["C", 0.0, 0.3333, 0.4752], ["Si", 0.1667, 0.6667, 0.434], ["Si", 0.3333, 0.0, 0.434], ["Si", 0.1667, 0.1667, 0.434], ["Si", 0.3333, 0.5, 0.434], ["Si", 0.5, 0.8333, 0.434], ["Si", 0.5, 0.3333, 0.434], ["Si", 0.6667, 0.6667, 0.434], ["Si", 0.8333, 0.0, 0.434], ["Si", 0.6667, 0.1667, 0.434], ["Si", 0.8333, 0.5, 0.434], ["Si", 0.0, 0.8333, 0.434], ["Si", 0.0, 0.3333, 0.434], ["C", 1.0, 0.5, 0.4203], ["C", 0.1667, 0.8333, 0.4203], ["C", 0.0, 0.0, 0.4203], ["C", 0.1667, 0.3333, 0.4203], ["C", 0.3333, 0.6667, 0.4203], ["C", 0.3333, 0.1667, 0.4203], ["C", 0.5, 0.5, 0.4203], ["C", 0.6667, 0.8333, 0.4203], ["C", 0.5, 1.0, 0.4203], ["C", 0.6667, 0.3333, 0.4203], ["C", 0.8333, 0.6667, 0.4203], ["C", 0.8333, 0.1667, 0.4203], ["Si", 1.0, 0.5, 0.3789], ["Si", 0.1667, 0.8333, 0.3789], ["Si", 0.0, 0.0, 0.3789], ["Si", 0.1667, 0.3333, 0.3789], ["Si", 0.3333, 0.6667, 0.3789], ["Si", 0.3333, 0.1667, 0.3789], ["Si", 0.5, 0.5, 0.3789], ["Si", 0.6667, 0.8333, 0.3789], ["Si", 0.5, 1.0, 0.3789], ["Si", 0.6667, 0.3333, 0.3789], ["Si", 0.8333, 0.6667, 0.3789], ["Si", 0.8333, 0.1667, 0.3789], ["C", 0.1667, 0.6667, 0.3651], ["C", 0.3333, 0.0, 0.3651], ["C", 0.1667, 0.1667, 0.3651], ["C", 0.3333, 0.5, 0.3651], ["C", 0.5, 0.8333, 0.3651], ["C", 0.5, 0.3333, 0.3651], ["C", 0.6667, 0.6667, 0.3651], ["C", 0.8333, 0.0, 0.3651], ["C", 0.6667, 0.1667, 0.3651], ["C", 0.8333, 0.5, 0.3651], ["C", 0.0, 0.8333, 0.3651], ["C", 0.0, 0.3333, 0.3651], ["H", 0.1667, 0.6667, 0.3418], ["H", 0.3333, 0.0, 0.3418], ["H", 0.1667, 0.1667, 0.3418], ["H", 0.3333, 0.5, 0.3418], ["H", 0.5, 0.8333, 0.3418], ["H", 0.5, 0.3333, 0.3418], ["H", 0.6667, 0.6667, 0.3418], ["H", 0.8333, 0.0, 0.3418], ["H", 0.6667, 0.1667, 0.3418], ["H", 0.8333, 0.5, 0.3418], ["H", 0.0, 0.8333, 0.3418], ["H", 0.0, 0.3333, 0.3418], ["Si", 0.001, 0.4993, 0.999], ["Si", 0.1658, 0.8306, 0.0008], ["Si", 0.0039, 0.0003, 0.0022], ["Si", 0.1712, 0.3349, 0.9989], ["Si", 0.3305, 0.6641, 0.0008], ["Si", 0.3344, 0.1658, 0.0007], ["Si", 0.4984, 0.498, 0.0019], ["Si", 0.666, 0.8347, 0.0015], ["Si", 0.4985, 0.0006, 0.9996], ["Si", 0.6641, 0.3302, 0.9988], ["Si", 0.8291, 0.6738, 0.9978], ["Si", 0.8387, 0.1674, 0.9982], ["C", 0.1645, 0.6636, 0.0143], ["C", 0.3325, 0.9988, 0.0141], ["C", 0.1704, 0.1695, 0.0139], ["C", 0.3327, 0.4999, 0.0147], ["C", 0.4979, 0.8343, 0.0131], ["C", 0.5015, 0.3318, 0.0142], ["C", 0.665, 0.6671, 0.0144], ["C", 0.835, 0.0015, 0.0138], ["C", 0.6697, 0.1664, 0.0125], ["C", 0.8317, 0.502, 0.0102], ["C", 0.9987, 0.8307, 0.014], ["C", 0.0022, 0.3338, 0.0127], ["Si", 0.1659, 0.6655, 0.0552], ["Si", 0.3331, 0.9997, 0.0551], ["Si", 0.168, 0.1679, 0.0551], ["Si", 0.3325, 0.4997, 0.0553], ["Si", 0.4992, 0.8336, 0.0549], ["Si", 0.5004, 0.3327, 0.0552], ["Si", 0.6668, 0.6668, 0.0552], ["Si", 0.8336, 0.0008, 0.055], ["Si", 0.6675, 0.1666, 0.0544], ["Si", 0.8327, 0.5006, 0.0538], ["Si", 0.9992, 0.832, 0.055], ["Si", 0.0007, 0.3334, 0.0544], ["C", 0.1667, 0.5, 0.0687], ["C", 0.3333, 0.8333, 0.0687], ["C", 0.1667, 1.0, 0.0687], ["C", 0.3333, 0.3333, 0.0687], ["C", 0.5, 0.6667, 0.0687], ["C", 0.5, 0.1667, 0.0687], ["C", 0.6667, 0.5, 0.0687], ["C", 0.8333, 0.8333, 0.0687], ["C", 0.6667, 1.0, 0.0687], ["C", 0.8333, 0.3333, 0.0687], ["C", 0.0, 0.6667, 0.0687], ["C", 0.0, 0.1667, 0.0687], ["Si", 0.1667, 0.5, 0.1101], ["Si", 0.3333, 0.8333, 0.1101], ["Si", 0.1667, 1.0, 0.1101], ["Si", 0.3333, 0.3333, 0.1101], ["Si", 0.5, 0.6667, 0.1101], ["Si", 0.5, 0.1667, 0.1101], ["Si", 0.6667, 0.5, 0.1101], ["Si", 0.8333, 0.8333, 0.1101], ["Si", 0.6667, 1.0, 0.1101], ["Si", 0.8333, 0.3333, 0.1101], ["Si", 0.0, 0.6667, 0.1101], ["Si", 0.0, 0.1667, 0.1101], ["C", 0.1667, 0.6667, 0.1239], ["C", 0.3333, 0.0, 0.1239], ["C", 0.1667, 0.1667, 0.1239], ["C", 0.3333, 0.5, 0.1239], ["C", 0.5, 0.8333, 0.1239], ["C", 0.5, 0.3333, 0.1239], ["C", 0.6667, 0.6667, 0.1239], ["C", 0.8333, 0.0, 0.1239], ["C", 0.6667, 0.1667, 0.1239], ["C", 0.8333, 0.5, 0.1239], ["C", 0.0, 0.8333, 0.1239], ["C", 0.0, 0.3333, 0.1239], ["Si", 0.1667, 0.6667, 0.1652], ["Si", 0.3333, 0.0, 0.1652], ["Si", 0.1667, 0.1667, 0.1652], ["Si", 0.3333, 0.5, 0.1652], ["Si", 0.5, 0.8333, 0.1652], ["Si", 0.5, 0.3333, 0.1652], ["Si", 0.6667, 0.6667, 0.1652], ["Si", 0.8333, 0.0, 0.1652], ["Si", 0.6667, 0.1667, 0.1652], ["Si", 0.8333, 0.5, 0.1652], ["Si", 0.0, 0.8333, 0.1652], ["Si", 0.0, 0.3333, 0.1652], ["C", 1.0, 0.5, 0.1788], ["C", 0.1667, 0.8333, 0.1788], ["C", 0.0, 0.0, 0.1788], ["C", 0.1667, 0.3333, 0.1788], ["C", 0.3333, 0.6667, 0.1788], ["C", 0.3333, 0.1667, 0.1788], ["C", 0.5, 0.5, 0.1788], ["C", 0.6667, 0.8333, 0.1788], ["C", 0.5, 1.0, 0.1788], ["C", 0.6667, 0.3333, 0.1788], ["C", 0.8333, 0.6667, 0.1788], ["C", 0.8333, 0.1667, 0.1788], ["Si", 1.0, 0.5, 0.2202], ["Si", 0.1667, 0.8333, 0.2202], ["Si", 0.0, 0.0, 0.2202], ["Si", 0.1667, 0.3333, 0.2202], ["Si", 0.3333, 0.6667, 0.2202], ["Si", 0.3333, 0.1667, 0.2202], ["Si", 0.5, 0.5, 0.2202], ["Si", 0.6667, 0.8333, 0.2202], ["Si", 0.5, 1.0, 0.2202], ["Si", 0.6667, 0.3333, 0.2202], ["Si", 0.8333, 0.6667, 0.2202], ["Si", 0.8333, 0.1667, 0.2202], ["C", 0.1667, 0.6667, 0.234], ["C", 0.3333, 0.0, 0.234], ["C", 0.1667, 0.1667, 0.234], ["C", 0.3333, 0.5, 0.234], ["C", 0.5, 0.8333, 0.234], ["C", 0.5, 0.3333, 0.234], ["C", 0.6667, 0.6667, 0.234], ["C", 0.8333, 0.0, 0.234], ["C", 0.6667, 0.1667, 0.234], ["C", 0.8333, 0.5, 0.234], ["C", 0.0, 0.8333, 0.234], ["C", 0.0, 0.3333, 0.234], ["H", 0.1667, 0.6667, 0.2574], ["H", 0.3333, 0.0, 0.2574], ["H", 0.1667, 0.1667, 0.2574], ["H", 0.3333, 0.5, 0.2574], ["H", 0.5, 0.8333, 0.2574], ["H", 0.5, 0.3333, 0.2574], ["H", 0.6667, 0.6667, 0.2574], ["H", 0.8333, 0.0, 0.2574], ["H", 0.6667, 0.1667, 0.2574], ["H", 0.8333, 0.5, 0.2574], ["H", 0.0, 0.8333, 0.2574], ["H", 0.0, 0.3333, 0.2574], ["Hf", 0.2245, 0.5486, 0.7175], ["Si", 0.1194, 0.8227, 0.7139], ["O", 0.672, 0.0386, 0.8081], ["O", 0.1173, 0.1696, 0.682], ["Hf", 0.3581, 0.5062, 0.9387], ["O", 0.8446, 0.5021, 0.6973], ["Si", 0.1391, 0.3303, 0.6714], ["Hf", 0.1652, 0.2435, 0.8719], ["Hf", 0.2996, 0.0134, 0.7688], ["O", 0.551, 0.4956, 0.7935], ["O", 0.0192, 0.0038, 0.9674], ["O", 0.9121, 0.0689, 0.7863], ["O", 0.1627, 0.3376, 0.6362], ["O", 0.2006, 0.0003, 0.7053], ["O", 0.9699, 0.0823, 0.8632], ["N", 0.1411, 0.8111, 0.906], ["Si", 0.6594, 0.5202, 0.6478], ["O", 0.7737, 0.8522, 0.8251], ["O", 0.1379, 0.8166, 0.7485], ["O", 0.4933, 0.0186, 0.9633], ["O", 0.8597, 0.1793, 0.9618], ["O", 0.6745, 0.8523, 0.6331], ["O", 0.328, 0.1429, 0.6391], ["N", 0.1711, 0.7083, 0.6957], ["O", 0.4183, 0.9992, 0.689], ["O", 0.2797, 0.8702, 0.8028], ["Hf", 0.5666, 0.6556, 0.8223], ["O", 0.2883, 0.1597, 0.8565], ["Si", 0.1856, 0.5209, 0.8284], ["O", 0.4463, 0.7746, 0.6999], ["O", 0.1175, 0.8678, 0.8498], ["O", 0.6642, 0.5729, 0.681], ["O", 0.1682, 0.1028, 0.906], ["Hf", 0.9993, 0.6698, 0.879], ["Hf", 0.6477, 0.156, 0.7769], ["O", 0.3174, 0.6509, 0.9648], ["Hf", 0.4401, 0.2856, 0.8255], ["O", 0.5283, 0.4778, 0.8466], ["Si", 0.6954, 0.9992, 0.6485], ["O", 0.9906, 0.5249, 0.9081], ["O", 0.1775, 0.3499, 0.7428], ["Hf", 0.2754, 0.9979, 0.8834], ["N", 0.0272, 0.3848, 0.6866], ["Hf", 0.103, 0.9723, 0.6638], ["N", 0.0737, 0.4247, 0.8003], ["N", 0.4729, 0.9788, 0.755], ["O", 0.1862, 0.3406, 0.9626], ["Hf", 0.5989, 0.4192, 0.759], ["O", 0.6672, 0.8393, 0.966], ["O", 0.0331, 0.4975, 0.7384], ["Hf", 0.8611, 0.3311, 0.7154], ["Hf", 0.0038, 0.6103, 0.6657], ["Hf", 0.3738, 0.7223, 0.8701], ["N", 0.8361, 0.9055, 0.9174], ["Hf", 0.582, 0.5441, 0.888], ["O", 0.5191, 0.5169, 0.6334], ["Hf", 0.014, 0.0899, 0.9313], ["O", 0.6217, 0.8096, 0.7827], ["O", 0.9966, 0.4971, 0.6324], ["N", 0.4837, 0.2021, 0.788], ["N", 0.1493, 0.6463, 0.8468], ["O", 0.3037, 0.6396, 0.9107], ["Hf", 0.9027, 0.3264, 0.9283], ["O", 0.8203, 0.6467, 0.6344], ["Hf", 0.1618, 0.678, 0.9363], ["Hf", 0.2465, 0.2268, 0.7218], ["O", 0.8252, 0.1465, 0.6337], ["Hf", 0.5226, 0.1711, 0.6614], ["O", 0.2013, 0.4387, 0.8571], ["O", 0.6422, 0.3019, 0.9619], ["O", 0.3332, 0.6759, 0.6347], ["O", 0.4024, 0.9153, 0.8725], ["N", 0.192, 0.1216, 0.7603], ["Si", 0.7969, 0.6266, 0.7044], ["O", 0.4735, 0.1526, 0.9138], ["N", 0.1536, 0.8238, 0.6412], ["O", 0.4854, 0.487, 0.967], ["O", 0.2525, 0.2847, 0.8145], ["O", 0.1679, 0.8158, 0.9658], ["N", 0.3721, 0.6545, 0.8204], ["O", 0.9997, 0.682, 0.8038], ["O", 0.3192, 0.6485, 0.7549], ["Si", 0.4902, 0.1595, 0.95], ["O", 0.4571, 0.3136, 0.7269], ["Si", 0.1397, 0.772, 0.8245], ["O", 0.5912, 0.6511, 0.9253], ["Hf", 0.5751, 0.994, 0.7135], ["O", 0.354, 0.1654, 0.9645], ["N", 0.9596, 0.7763, 0.6934], ["Hf", 0.1143, 0.241, 0.7825], ["O", 0.2893, 0.4358, 0.6902], ["O", 0.7348, 0.6057, 0.7368], ["N", 0.5342, 0.0061, 0.638], ["O", 0.8223, 0.6983, 0.8751], ["O", 0.6704, 0.4241, 0.8986], ["Hf", 0.4216, 0.7945, 0.7823], ["Hf", 0.9772, 0.5185, 0.7781], ["O", 0.8128, 0.699, 0.9621], ["Si", 0.7358, 0.7758, 0.9426], ["N", 0.7693, 0.3773, 0.7654], ["Hf", 0.3495, 0.8096, 0.6663], ["O", 0.6607, 0.2149, 0.6945], ["O", 0.0058, 0.4968, 0.9623], ["O", 0.7565, 0.1386, 0.7393], ["O", 0.5558, 0.2273, 0.857], ["N", 0.6535, 0.3605, 0.638], ["N", 0.5777, 0.7338, 0.8672], ["O", 0.3712, 0.4131, 0.9011], ["Hf", 0.8082, 0.8794, 0.8722], ["O", 0.7148, 0.9957, 0.6827], ["Si", 0.6156, 0.2579, 0.8898], ["Si", 0.7598, 0.953, 0.7998], ["O", 0.987, 0.9904, 0.6337], ["O", 0.0373, 0.2737, 0.9103], ["O", 0.7394, 0.2235, 0.901]]}, "definitions": "The barrier for holes is the channel's valence edge less the insulator's, and that for electrons is the insulator's conduction edge less the channel's. By our own rule, the glass's valence edge passes over one filled level for every 20 anions, which in oxides usually puts it 0.2 to 0.7 eV under the highest, and with nitrogen can put it further. Its conduction edge passes over up to as many empty levels that are spread over fewer than ten atoms.", "run_times": ["r²SCAN and HSE06 on the channel's crystal (8 atoms): 8 s on 16 vCPUs (Intel Xeon).", "melt, quench and vibrations of the glass with PET-MAD, 6 runs (104 atoms): 2,120 to 2,513 s each on 4 vCPUs (AMD EPYC).", "r²SCAN relaxation of the glass in the DFT code, 6 runs (104 atoms): 270 to 1,382 s each on 16 vCPUs (Intel Xeon).", "levels of the glass in the DFT code, once with HSE06 and twice with dielectric-dependent PBE0, 6 runs (104 atoms): 652 to 1,276 s each on 16 vCPUs (Intel Xeon).", "melt and quench of the insulator on the channel with PET-MAD, 10 runs (283 atoms): 1,268 to 1,896 s each on 16 vCPUs (AMD EPYC).", "r²SCAN relaxation of the stack in the DFT code, 10 runs (379 atoms): 259 to 612 s each on 16 vCPUs (Intel Xeon)."]}